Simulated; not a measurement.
{"material": "amorphous Ti₅₅Ta₃₀Cu₁₅", "nominal_atomic_percent": {"Cu": 15.0, "Ta": 30.0, "Ti": 55.0}, "how_its_cells_were_made": "The learned potential PET-MAD-S 1.6 cooled 6 melts of about 100 atoms (starting temperature 1900 to 2100 K) at 15 to 49 K/ps, with its pressure corrected to DFT's, to 45% of their starting temperature, and then to 300 K in a few ps. VASP, in r²SCAN at one k-point, without spin, then relaxed each glass's atoms and volume at 0 K. So fast a quench leaves more disorder than a real glass has, and the composition may really crystallise or unmix.", "cell": "Number 4 of 6. One cell's values scatter about the glass's.", "atoms_in_the_cell": {"Cu": 15, "Ta": 31, "Ti": 56}, "structure": {"method": "A learned potential's quench, relaxed in r²SCAN by VASP.", "cubic_cell_side_angstrom": 11.968, "positions_angstrom": {"Cu": [[9.64, 0.19, 2.37], [2.31, 1.84, 9.6], [2.81, 2.55, 6.89], [5.31, 4.43, 1.17], [2.09, 8.21, 1.57], [9.27, 10.15, 0.69], [6.89, 9.36, 0.13], [4.76, 11.67, 2.94], [9.78, 9.02, 8.02], [1.87, 0.15, 7.63], [0.86, 1.31, 5.45], [9.45, 5.88, 5.46], [7.85, 5.58, 3.61], [3.36, 4.33, 2.74], [8.17, 2.38, 2.81]], "Ta": [[6.46, 5.58, 6.05], [6.81, 1.57, 9.14], [4.81, 7.72, 5.74], [3.98, 0.19, 5.49], [6.61, 1.88, 0.83], [3.88, 5.84, 10.4], [10.93, 11.74, 7.1], [10.47, 4.2, 3.26], [10.77, 8.81, 5.72], [9.67, 9.41, 3.16], [6.86, 8.97, 7.25], [3.2, 9.52, 4.17], [8.49, 5.73, 10.3], [2.64, 6.72, 3.93], [4.64, 1.12, 10.93], [9.07, 7.51, 0.31], [6.15, 6.32, 8.81], [0.55, 9.55, 8.27], [6.31, 11.73, 6.84], [5.78, 2.59, 6.46], [8.03, 4.74, 1.15], [10.73, 5.18, 0.19], [2.0, 11.83, 3.34], [1.73, 7.93, 6.27], [7.81, 11.85, 11.23], [8.62, 1.51, 6.8], [8.17, 3.57, 5.13], [8.77, 3.0, 10.98], [8.44, 11.12, 8.54], [5.75, 10.62, 9.56], [1.57, 4.39, 9.48]], "Ti": [[1.57, 7.26, 9.25], [1.27, 3.74, 1.28], [4.89, 8.84, 2.17], [11.83, 2.68, 10.98], [6.26, 6.78, 11.78], [3.75, 6.35, 1.22], [6.74, 0.95, 4.38], [3.73, 1.79, 1.71], [8.64, 10.81, 5.48], [7.38, 7.93, 2.15], [5.32, 11.16, 0.5], [5.43, 6.34, 3.42], [10.21, 1.7, 4.44], [5.78, 3.49, 3.47], [4.21, 0.81, 8.28], [4.14, 8.31, 8.8], [0.52, 8.73, 3.58], [11.48, 6.58, 7.49], [0.36, 0.0, 9.73], [10.84, 7.37, 10.05], [3.4, 3.47, 11.54], [1.41, 6.13, 11.68], [10.39, 10.07, 10.35], [6.04, 10.02, 4.6], [1.25, 10.59, 5.82], [3.01, 10.8, 9.96], [0.58, 5.92, 2.29], [1.79, 0.94, 0.03], [9.98, 6.85, 2.89], [9.88, 1.43, 9.23], [3.48, 6.08, 7.59], [1.02, 9.55, 11.05], [0.4, 1.58, 2.4], [3.35, 2.25, 4.37], [10.1, 2.56, 1.26], [7.39, 11.06, 2.29], [8.63, 6.79, 7.58], [11.9, 6.14, 4.89], [10.54, 0.41, 11.75], [6.23, 4.01, 10.8], [11.28, 11.26, 4.25], [1.07, 3.7, 4.22], [7.87, 4.01, 8.19], [1.34, 4.69, 6.74], [10.74, 4.45, 9.14], [3.9, 4.69, 5.36], [7.87, 7.92, 4.85], [11.57, 8.13, 0.8], [3.84, 10.06, 6.99], [2.76, 10.5, 1.04], [4.04, 8.56, 11.45], [7.83, 8.52, 9.89], [0.31, 2.22, 7.93], [10.73, 3.68, 6.25], [4.46, 3.64, 8.74], [0.01, 10.82, 1.51]]}}, "density": {"method": "The volume that VASP's r²SCAN gave after the learned potential's quench.", "known_error": "Against 31 measured amorphous metals it was 3% high on average, and its root-mean-square error in a change was 9%.", "g_per_cm3": 8.95}, "resistivity": {"method": "Calculated by the Kubo–Greenwood formula, in r²SCAN without spin, by our plane-wave PAW DFT code, at 500 eV on a shifted 3×3×3 mesh. The formula's delta function is broadened to a half-width of 0.1 eV at 1/e of its height. The conductivity is averaged over the axes. The structure is VASP's relaxed one, with no thermal motion, so the temperature enters only by the Fermi function. Spin–orbit coupling, localisation beyond the cell, and a real sample's impurities, voids and surfaces are left out.", "known_error": "It narrowly missed our bar on 93 measured amorphous metals with under 40% of Mn, Fe and Co. It was about 10% low on average, and the root-mean-square error of the logarithm was 26% (32% among films), against 53% for one constant. By a split made afterwards, the 71 that are based on transition metals give 21% against 28%, with 83% of clearly different pairs in the right order, where our bar is 85%. All ten that measure over 300 µΩ cm came out at 0.4 to 0.7 of that. Only one of the 93 held nitrogen, and none was a boride or phosphide of an early transition metal.", "cautions": ["Some of these results are doubtful; see the notes after them."], "at_300_k_microohm_cm": 171.0, "at_other_broadenings_microohm_cm": {"0.05 eV": 173.0, "0.2 eV": 169.0, "0.4 eV": 160.0}, "notes_on_the_results": {"cautions": ["In this cell, Bragg reflections are stronger than in most of our glasses, and such partial order can lower the resistivity.", "Among the checked alloys that were calculated at 100 to 200 µΩ cm, one constant did as well as this method (22%), so a small difference from another such alloy may not be real."]}}, "density_of_states": {"method": "Our sums over the same levels, in r²SCAN without spin, by our plane-wave PAW DFT code, each broadened by exp(−x²/s²) with s = 0.15 eV, and counting both spins.", "known_error": "It wasn't checked against measurements. A measured Sommerfeld coefficient is larger than the bare one, by the electrons' coupling to vibrations and spins.", "at_the_fermi_level_per_ev_and_atom": 1.1}, "run_times": ["r²SCAN ground state and Kubo–Greenwood sums in our DFT code (102 atoms): 397 s on 16 vCPUs (AMD EPYC)."]}